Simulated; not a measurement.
{"formula": "ScAgAuAl", "space_group": "F-43m", "property": "orbital make-up of the electronic states", "method": {"name": "r²SCAN, with Löwdin's projections of the states", "program": "our DFT code", "known_error": "In our tests on 61 crystals, our DFT code and VASP agreed within 0.05 eV on a centre and 1 point on a share nine times in ten, but another choice of orbitals often changes a share by 10 to 60% of itself, and typically moves a centre by 0.1 eV, or by 0.3 for an early metal's d and 0.7 for a metal's p."}, "notes": ["Our DFT code projects the states on free atoms' orbitals, made orthogonal by Löwdin's method, and our own script averages over energy, so counts and shares are approximate.", "A shell's centre is the mean energy of the middle 80% of its filled states, over all its element's atoms, and its marks are the means around their 10% and 90% points. Its count includes its share of the bonds, so a formally empty shell has one too.", "Energies are from the Fermi level, and states are counted down to −12 eV, or −17 for Sc 3d and Al 3p. A shell may have gaps between its marks, so its centre is a mean and needn't be a level. Weight in a distant band can pull a mark far out, and the centre too.", "Densities of states are of both spins, and are converged to about 5%, except beside narrow peaks and in dips. Those at the Fermi level are averaged over about 0.1 eV, so beside a steep edge they take in its tail.", "The rest of the states lies in shells that aren't named, such as most elements' outer s, or in no orbital, as between the atoms. Most metals' empty p shells aren't projected on, so their neighbours' counts and shares take in part of that weight.", "The d shell of Sc is wide enough to take in part of the neighbours' states, so its weight in the filled states and at the Fermi level can be too high.", "These states are calculated without spin–orbit coupling, which would split Au 5d."], "values": {"filled_shells": {"Sc 3d": {"electrons_per_atom": 2.0, "centre_eV": -2.39, "lower_mark_eV": -6.3, "upper_mark_eV": -0.2}, "Ag 4d": {"electrons_per_atom": 9.8, "centre_eV": -5.55, "lower_mark_eV": -6.4, "upper_mark_eV": -4.4}, "Au 5d": {"electrons_per_atom": 9.6, "centre_eV": -5.33, "lower_mark_eV": -6.3, "upper_mark_eV": -4.1}, "Al 3p": {"electrons_per_atom": 2.8, "centre_eV": -3.19, "lower_mark_eV": -6.6, "upper_mark_eV": -0.5}}, "states_at_the_fermi_level_per_eV_per_atom": 0.37, "mean_states_per_eV_per_atom_in_ranges_from_the_fermi_level": {"−1.5 to 0 eV": 0.44, "−0.3 to 0 eV": 0.46, "0 to 0.3 eV": 0.3, "0 to 1.5 eV": 0.31}, "shares_at_the_fermi_level_percent": {"Sc 3d": 50, "Al 3p": 23, "Au 5d": 6, "Ag 4d": 4, "the rest": 16}, "states_at_the_fermi_level_per_eV_per_atom_of_its_element": {"Sc 3d": 0.75, "Ag 4d": 0.063, "Au 5d": 0.086, "Al 3p": 0.35}}, "structure": {"cell": {"a": 6.544}, "sites": [["Sc", "4a", 0, 0, 0], ["Ag", "4c", 0.25, 0.25, 0.25], ["Au", "4d", 0.75, 0.75, 0.75], ["Al", "4b", 0.5, 0.5, 0.5]], "relaxed_in": "r²SCAN", "starting_structure": "a calculated one from the Alexandria database"}, "ground_state": {"method": "r²SCAN", "program": "our DFT code", "energy_above_hull_meV_per_atom": 62, "magnetic_order": "none"}, "notes_on_the_results": {"notes": ["Within 1.5 eV of the Fermi level the density of states, per eV and atom and averaged over about 0.1 eV, is highest (0.50) at the upper end of that range. Within 1.5 eV of the Fermi level it is lowest (0.21) at +0.50 eV."]}, "run_times": {"this_property": ["Our DFT code, r²SCAN single point with density of states (4 atoms, 9×9×9 k-mesh, 17×17×17 k-mesh for the density of states): 15 s on 4 vCPUs (AMD EPYC)."]}}